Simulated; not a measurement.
{"formula": "ZrO2", "space_group": "P2_1/c", "property": "point defect", "of": {"defect": "interstitial Ta"}, "method": {"name": "r²SCAN supercell at one k-point, searched from several starting structures in PBEsol, relaxed in VASP, given its energies by single points in our DFT code, corrected for its size, and set against HSE06's band edges, with VASP's changes of energy in a larger supercell of 144 atoms", "program": "VASP 6.6.1 for the supercells' structures, with our DFT code for their energies, our DFT code for the band edges and the permittivity, and pydefect 0.10.1 for the correction", "known_error": "Twenty-nine levels of Ti to Cu, nearly all in tetrahedral semiconductors, were 0.2 eV from measured ones on average, but both in gaps of over 3.5 eV were 0.8 too high; formation energies were 0.5 eV off for Schottky and Frenkel pairs, nearly all in halides, and a like calculation of neutral oxygen vacancies was 0.8 eV off; those tests had no larger supercell and no 4d or 5d guest. All those tests but the oxygen vacancies' had VASP's energies for the supercells, and not our DFT code's. The cells weren't relaxed again in our DFT code, which would usually change the energies only slightly. A capture's relaxation and emission peak are more sensitive to that."}, "notes": ["Charges from +5 to +1 were calculated, in a supercell of 72 atoms whose images lie 9.6 Å apart. There, at one mean-value k-point, away from Γ, VASP relaxed 32 defect structures with PBEsol, and then, with r²SCAN, the best at each charge that the defect held. A relaxation stops, often at its first step in the second functional, once it is predicted to gain under 4 meV more in the first or 8 meV in the second, and that gain is counted. One that runs out of steps may have up to 50 meV left. The size correction (after Kumagai and Oba) uses a static permittivity of 17 to 23 by axis.", "Spin–orbit coupling is left out, though it is strong in the 5d shell of Ta, so any level or spin that involves that shell is less sure.", "The remaining notes are on the crystal's structure and ground state.", "The gap in r²SCAN is typically 20 to 30% too narrow, by our tests."], "caution": "Some of these results are doubtful; see the notes after them.", "values": {"host_band_gap_eV": 5.21, "stable_charges": [5, 4, 3, 2, 1, 0], "further_charges_may_be_stable": true, "transition_levels": [{"charges": "+5/+4", "above_valence_band_eV": 2.31, "below_conduction_band_eV": 2.9}, {"charges": "+4/+3", "above_valence_band_eV": 3.07, "below_conduction_band_eV": 2.14}, {"charges": "+3/+2", "above_valence_band_eV": 3.32, "below_conduction_band_eV": 1.89}, {"charges": "+2/+1", "above_valence_band_eV": 4.02, "below_conduction_band_eV": 1.18}, {"charges": "+1/0", "above_valence_band_eV": null, "below_conduction_band_eV": null}], "formation_energy_with_fermi_level_at_valence_band_top_eV": {"+5": -11.56, "+4": -9.25, "+3": -6.18, "+2": -2.86, "+1": 1.16, "0": null}, "formation_energy_with_fermi_level_in_mid_gap_eV": 1.16, "growth_for_these_energies": {"favours_the_defect": "most", "chemical_potentials_from_elements_at_0_K_eV": {"Ta": 0.0}, "in_equilibrium_with": ["elemental Ta"]}, "unpaired_electrons": {"+5": 0, "+4": 1, "+3": null, "+2": 1, "+1": 0}, "capture_of_a_carrier": {"charge_before": 5, "captures": "electron", "zero_phonon_line_eV": 2.9, "relaxation_energy_eV": 0.94, "mean_phonon_energy_meV": 71, "huang_rhys_factor": null, "classical_barrier_to_nonradiative_capture_eV": null, "emission_peak_if_radiative_eV": 1.96, "emission_width_at_300_K_eV": 0.65}}, "structure": {"cell": {"a": 5.154, "b": 5.225, "c": 5.332, "beta": 99.41}, "sites": [["Zr", "4e", 0.2239, 0.0422, 0.2903], ["O", "4e", 0.0503, 0.7427, 0.5222], ["O", "4e", 0.4313, 0.1674, 0.6551]], "relaxed_in": "r²SCAN", "starting_structure": "a measured one from the Crystallography Open Database"}, "ground_state": {"method": "r²SCAN", "program": "our DFT code", "energy_above_hull_meV_per_atom": 0, "magnetic_order": "none"}, "notes_on_the_results": {"notes": ["Aligned by the mean electrostatic potential, HSE06's valence-band top lies 0.70 eV below r²SCAN's, and its conduction-band bottom 0.36 eV above r²SCAN's, whose gap is 4.15 eV with the supercell's settings. Unless it is said below, a deep level stays put while those edges move, so its depth changes by that edge's shift.", "The formation energies and levels are from single points in our DFT code with r²SCAN, at the same k-point, on the structures that VASP relaxed: the perfect cell's and the defect's at charges of +5, +4, +3, +2 and +1. The elements' energies are our DFT code's too, as the chemical potentials are. The structures, the spins, the orbitals that decide which states count, the band masses, the changes in the larger supercell and the relaxation that follows a capture are VASP's. So are r²SCAN's own gap and band edges above.", "With r²SCAN, VASP also relaxed the states that are stable or nearly so in a larger supercell, of 144 atoms whose images lie 12.5 Å apart, and corrected them likewise. That changed their energies by −0.10 eV at +5, −0.09 eV at +4, −0.06 eV at +3, −0.05 eV at +2 and +0.01 eV at +1. The results include those changes, while the structures, the relaxation that follows a capture and any other state's energy are the first cell's. Counting from the valence-band top, the first cell alone gave (+5/+4) at 2.30 eV; (+4/+3) at 3.05 eV; (+3/+2) at 3.31 eV; (+2/+1) at 3.97 eV; (+1/0) not settled.", "The level (+1/0) isn't settled: at a charge of 0, its electron might trap itself in so polar a crystal, and no distortion that would trap it was calculated. It isn't known whether the defect can turn negative.", "At a charge of +3, it has 7 O at 2.03 to 2.36 Å. At a charge of +2, with one unpaired electron and 76% of the atoms' spin on one Ta and one Zr, it has 7 O at 2.08 to 2.38 Å and 1 Zr at 2.53 Å. At a charge of +4, with one unpaired electron and 82% of the atoms' spin on one Ta and one Zr, it has 7 O at 1.96 to 2.37 Å. At a charge of +1, it has 7 O at 2.11 to 2.33 Å. At a charge of +5, it has 6 O at 1.90 to 2.25 Å.", "At a charge of +5 the defect can capture an electron from the conduction-band bottom, which frees 2.90 eV. The atoms then move, by 1.9 amu^½ Å in mass-weighted distance, and give 0.94 eV to phonons, so the emission peaks at 1.96 eV. Of that relaxation, 0.31 eV is the correction for the cell's size, mostly for the ions' polarisation beyond it. The motion and its forces are only those within the cell. By the forces that set off that motion, the phonons' mean energy is 71 meV. That makes the band 0.61 eV wide at half its height in the cold, and 0.65 eV at 300 K. The classical barrier to capture and the Huang–Rhys factor are too sensitive to the small forces that were left on the initial structure to be given. Any error in HSE06's gap passes into these energies. Stiff modes rule the phonons' mean energy, so a Huang–Rhys factor made from it would be a lower bound. This isn't the light of a transition within Ta's own d or f shells, which wasn't calculated. In our tests in GaN, this method's emission peaks were 0.15 to 0.9 eV too low.", "Where Ta has a partly filled d or f shell, its levels are less sure, since r²SCAN misplaces such a shell. The spin isn't settled, since in the first supercell, with two unpaired electrons the charge of +3 lies only about 0.08 eV higher than with none. At a charge of +5 the correction for the cell's size is 3.3 eV. It takes the charge as a point, and hasn't been tested here at so high a charge, so what rests on that state is less sure than usual.", "These further numbers aren't settled. With a calculated band mass of 1.6 free-electron masses, a hydrogen-like model would bind the electron at a charge of 0 by roughly 0.054 eV.", "These numbers aren't settled, and are only for information. With the Fermi level at the valence-band top, the formation energy came out at 6.32 eV or less at a charge of 0. A bound isn't a run's energy, but that of the next charge with a weakly bound carrier added.", "With the Fermi level less than 2.31 eV above the valence-band top its energy is below zero, so it would form until it had pushed the Fermi level back.", "The size correction reaches 3.3 eV in the first supercell, so the energy at a charge of +5 and +4 is less sure. Each charge's spin was chosen at a k-point that splits degenerate levels, and in PBEsol unless another came close there, so a higher one may be the true one. Only its likeliest places were calculated, so a lower one may have been missed. Only the nearest neighbours are listed, so longer bonds may be left out. HSE06 often makes so wide a gap too narrow, by a few tenths of an eV or, in the widest, by over 2 eV, so levels may lie further from one edge or both than is given, and one just inside the true gap may be missed. The edges' error also passes into the formation energies of charged states, and of those with a shallow or localised carrier."]}, "run_times": {"this_property": ["Our DFT code, r²SCAN single point, 7 runs: from 8 s (12 atoms, 72 k-points) to 46 s (73 atoms, 1 k-point, spin-polarised, charged cell) on 4 vCPUs, summing to 3.3 min.", "Our DFT code, HSE06 single point with band energies (12 atoms, 40 k-points, bands at 5 k-points): 29 s on 16 vCPUs (AMD EPYC).", "Our DFT code, r²SCAN single point with band energies (12 atoms, 126 k-points, bands at 4 k-points): 7 s on 4 vCPUs (AMD EPYC).", "Our DFT code, r²SCAN DFPT Γ-point phonons, permittivity and Born charges with their ground state (12 atoms, 72 k-points, further k-points of its own for the field's response): 28 s on 16 vCPUs (Intel Xeon).", "pydefect, finite-size charge corrections, 45 runs: 2 to 4 s each on 4 vCPUs, summing to 96 s.", "Its runs, timed or not, include those on the perfect crystal, and any on an element, but not those behind its hull of competing phases."]}}